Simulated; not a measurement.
{"film": "amorphous In–Zn oxide (In:Zn = 2:1)", "defect": "one added H", "method": "Plane-wave PAW DFT in VASP 6.6.1, with the potentials In_d, Ga_d_GW, Zn, O and H, at 450 eV, in a periodic amorphous cell of about 72 metal atoms, made self-consistent at the one k-point (¼, ¼, ¼). Each run begins with a rough one in PBEsol, which in a charged cell gives a BRMIX warning, as it starts from neutral atoms. Every run is a single point at a structure that r²SCAN relaxed in our DFT code, in a cell that a learned potential had quenched. A defect's structure is a minimum from a search about one site. It needn't be the lowest there, nor its charge the stable one. The cell has one defect for about 100 O, and a uniform background cancels any charge. Its O are matched to the perfect film's by the least movement, which also names any vacant site, and a distance from the defect is from the nearest of that site and its H. r²SCAN and LAK are meta-GGAs, and HSE06 is a screened hybrid. A shift is a core electron's binding energy, as XPS sees it, less its element's mean in the perfect cell. An initial-state shift has no hole, and is that of the depth of r²SCAN's 1s level, for the metals too. A shift with the hole comes from the cost in total energy of taking an electron from one atom's O 1s, In 3d, Ga 2p or Zn 2p shell and out of the cell, while the valence electrons relax, without spin, and the atoms and the other core electrons are held. That cost less the 1s level's depth is set against its mean over eight O, or two atoms of that metal, drawn at random from the perfect cell, and the difference is added to the initial-state shift. A defect's cell is aligned with the perfect one on the levels of the half of the atoms that lie furthest from the defect. The atoms described are any hydroxyl's O, the nearest metal to any H on metal and, where electrons are trapped, the nearby metal or pair of metals whose spheres gain most s electrons in r²SCAN. Beside an H, those must also match the metals that hold the electrons in our DFT code. If that leaves no O or no metal, the most changed one is added, which is that within 4 Å whose 1s level the defect moves most, up or down. In, Ga and Zn count as bonded to O within 2.65, 2.35 and 2.5 Å, and to H within 2.45, 2.2 and 2.25, and H to O within 1.3.", "film's_making": "The film is modelled by 8 cubic, periodic and stoichiometric cells of 168 atoms, with no surface and no hydrogen of their own. A learned potential cooled each from a melt, at 30 K/ps from 1,900 to 700 K, at no pressure. Most compositions were cooled more slowly, but those like this one then tend to crystallise. r²SCAN relaxed the cells to zero pressure, though a cube keeps a shear stress of about 1 GPa, and aged them: it put a vacancy (neutral, and +2) or a proton at each O, or a hydride beside each metal atom, relaxed, undid that and relaxed again, and kept any form that was over 0.04 eV lower with no O–O or metal–metal bond. A wider search can still find lower ones. A sputtered or ALD film isn't made so, and its structure may differ.", "known_errors": "An initial-state shift can have the wrong sign beside a defect: in our first 450 or so defects, r²SCAN's hole added 0.4 to 1.0 eV at a hydroxyl, and took 0.3 to 1.0 eV from a metal with trapped electrons, 0.2 ± 0.1 from a hydride's metal and 0.1 ± 0.2 from an O beside a vacancy. Beside a charged defect that was alone, with no free carriers, the shifts would be roughly 0.2 eV higher for each positive charge and lower for each negative one, which can be 100% of them, and that isn't added. The few drawn atoms leave the zero of the shifts with a hole unsure by about 0.04 eV, or 8% of a shift of 0.5 eV. In five defects' cells, a cutoff of 600 eV or four k-points moved r²SCAN's shifts by at most 0.01 eV, or 2% of their mean size. Between gases, such shifts were within about 5% of those of PySCF with all electrons, though each metal had only two or three gases. No larger cell was tried, and no second code has repeated a film.", "lab_check": "Against hydroxyls' measured O 1s shifts in eight crystalline hydroxides and oxyhydroxides, r²SCAN's were 14% (0.16 eV) off on average, mostly too small, which passes our bar of 25%. LAK's and HSE06's were 12% off. In amorphous InGaZnO₄, ZnGa₂O₄ and ZnAl₂O₄, seven separations of O 1s from a metal's line, less the same in that metal's own oxide, were 92% (0.23 eV) off in r²SCAN, which misses that bar, though the sources themselves scatter by 0.1 to 0.3 eV. The shifts of metal–metal bonds in GaSe and InSe had the right sign and were 33% too small, but are too few for a test. No shift at a vacancy or a hydride was checked.", "series": "XPS shifts: added H atoms in amorphous In–Zn oxide (In:Zn = 2:1)", "cell": {"name": "cell 2, site 166", "atoms_with_no_defect": "In48 Zn24 O96", "side_Å": 13.0, "film's_density_g/cm³": 6.48}, "charge": "−1", "hydrogen_is": "a hydroxyl", "atoms_within_4_Å_of_the_defect_or_described_below,_by_their_numbers_in_this_cell,_xyz_in_Å": "H 168: 0.00 0.00 0.00; O 105: -0.64 0.71 -0.18; O 166: 1.24 -1.78 -0.19; O 161: -1.12 -1.58 1.54; Zn 65: 1.49 -0.91 -1.93; O 95: 2.40 1.07 0.28; In 37: -2.61 -0.07 0.46; In 25: -1.13 1.14 -2.32; O 149: 1.10 0.86 -2.49; Zn 51: 1.29 2.34 -1.01; In 29: 0.84 -2.35 1.87; In 22: -0.79 2.52 1.75; O 96: -2.15 1.00 2.19; O 152: 0.37 1.37 3.13; In 11: 3.27 -1.04 0.39; O 112: 0.20 -2.26 -2.62; O 101: 2.41 -1.00 2.33; In 38: 2.33 1.16 2.40; O 138: -3.09 1.35 -1.32; O 125: 0.59 3.56 0.48; O 78: -2.27 -0.65 -2.82; In 35: 0.18 -3.56 -0.99; In 8: -1.16 -0.54 3.51; O 92: -0.41 3.08 -2.11; In 19: 0.94 -1.17 5.67", "about_this_form": ["In r²SCAN this form's highest filled level lies over the conduction edge or within 0.3 eV of it, so in a larger cell the band may take its electrons.", "Its H is bonded as at charge +1, and metals nearby trap the two further electrons. Except in Ga-rich films with no In, such forms nearly always lie over their site's form at +1 in HSE06, even with the Fermi level at the conduction edge."], "atoms": [{"line": "O 1s of atom 105", "is": "a hydroxyl's O", "neighbours_(and_how_many_O_each_metal_has)": "In at 2.22 Å (6 O), In at 2.24 Å (6 O), In at 2.65 Å (6 O); H at 0.974 Å", "from_the_defect_Å": 0.97, "in_the_perfect_film": "Zn at 2.04 Å (4 O), In at 2.11 Å (5 O), In at 2.20 Å (6 O), In at 2.57 Å (6 O)", "moved_from_there_Å": 0.18, "initial-state_shift_in_r²SCAN_eV": 0.59, "of_which_the_change_from_the_perfect_film_eV": 0.83, "shift_with_the_hole_eV": {"r²SCAN": 1.33, "LAK": 1.5, "HSE06": 1.34}}, {"line": "In 3d of atom 19", "is": "a metal with a share of the trapped electrons", "neighbours": "O at 2.20, 2.21, 2.26 and 2.32 Å; nearest metal In at 3.08 Å", "from_the_defect_Å": 5.86, "in_the_perfect_film": "O at 2.05, 2.12, 2.15, 2.15 and 2.20 Å; nearest metal In at 3.21 Å", "moved_from_there_Å": 0.34, "s_electrons_gained_in_r²SCAN": 0.13, "initial-state_shift_in_r²SCAN_eV": 0.43, "of_which_the_change_from_the_perfect_film_eV": 0.23, "shift_with_the_hole_eV": {"r²SCAN": -0.24, "LAK": -0.25, "HSE06": -0.26}}, {"line": "In 3d of atom 8", "is": "a metal with a share of the trapped electrons", "neighbours": "O at 2.14, 2.23, 2.23, 2.26 and 2.48 Å; nearest metal Zn at 3.07 Å", "from_the_defect_Å": 3.73, "in_the_perfect_film": "O at 2.08, 2.09, 2.12, 2.13 and 2.25 Å; nearest metal Zn at 3.09 Å", "moved_from_there_Å": 0.3, "s_electrons_gained_in_r²SCAN": 0.05, "initial-state_shift_in_r²SCAN_eV": 0.31, "of_which_the_change_from_the_perfect_film_eV": 0.15, "shift_with_the_hole_eV": {"r²SCAN": -0.27, "LAK": -0.3, "HSE06": -0.31}}], "other_atoms_within_4_Å": {"columns": "the atom (and its neighbours), its distance from the defect in Å, its initial-state shift in r²SCAN, and the change in that from the perfect film, in eV", "rows": ["O 166 (In3Zn) 2.18 -0.31 -0.10", "O 161 (In3Zn, was In2Zn) 2.47 -0.04 -0.11", "Zn 65 (4 O) 2.60 0.40 0.23", "O 95 (In3Zn) 2.65 -0.18 -0.09", "In 37 (6 O, was 5 O) 2.65 0.05 0.16", "In 25 (6 O) 2.82 -0.03 0.01", "O 149 (In2Zn2) 2.85 -0.09 -0.17", "Zn 51 (5 O, was 4 O) 2.86 0.06 -0.27", "In 29 (5 O) 3.12 0.05 0.13", "In 22 (6 O) 3.17 -0.23 -0.34", "O 96 (In4) 3.23 -0.17 -0.45", "O 152 (In3Zn) 3.44 0.25 -0.47", "In 11 (6 O) 3.46 -0.28 0.17", "O 112 (In2Zn2) 3.47 -0.09 0.09", "O 101 (In3) 3.50 -0.22 -0.03", "In 38 (5 O) 3.54 -0.14 -0.17", "O 138 (In4) 3.62 -0.17 0.02", "O 125 (In3Zn) 3.64 0.33 -0.39", "O 78 (In2Zn2) 3.67 0.04 -0.02", "In 35 (5 O) 3.70 -0.08 0.04", "O 92 (In2Zn2, was In2Zn) 3.75 -0.35 0.10"]}, "initial-state_shifts_in_r²SCAN_of_the_cell's_95_O_other_than_a_hydroxyl's": {"mean_change_from_the_perfect_film_of_the_12_within_4_Å_eV": -0.13, "greatest_eV": {"here": 0.59, "at_the_same_sites_in_the_perfect_film": 0.72}, "number_over_+0.8_eV": {"here": 0, "at_the_same_sites_in_the_perfect_film": 0}}, "rough_addition_to_the_shifts_beside_the_defect_if_it_were_alone,_with_no_background_or_free_carriers,_as_a_point_charge_in_the_film's_calculated_static_permittivity_eV": -0.19, "mean_seconds_for_one_hole_on_16_vCPUs,_with_the_last_two_starting_from_r²SCAN's_orbitals": {"the start in PBEsol": 178, "r²SCAN": 356, "LAK": 429, "HSE06": 1868}, "run_times": ["r²SCAN ground state, with core levels and field gradients, in VASP, 2 runs (168 to 169 atoms): 526 to 731 s each on 16 vCPUs (AMD EPYC).", "single points with a core hole in r²SCAN, then LAK, then HSE06, in VASP, 3 runs (169 atoms): 2,547 to 3,253 s each on 16 vCPUs (AMD EPYC, Intel Xeon).", "LAK ground state, with core levels and field gradients, in VASP (169 atoms): 814 s on 16 vCPUs (AMD EPYC).", "HSE06 ground state, with core levels and field gradients, in VASP (169 atoms): 3,007 s on 16 vCPUs (AMD EPYC)."]}